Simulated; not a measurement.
{"material": "amorphous Hf₆₀Zr₂₈Si₁₂ oxide", "nominal_atomic_percent": {"Hf": 20.0, "O": 66.67, "Si": 4.0, "Zr": 9.33}, "how_its_cells_were_made": "The learned potential PET-MAD-S 1.6 cooled 6 melts of about 100 atoms (starting temperature 4300 to 4500 K) at 94 to 98 K/ps, with its pressure corrected to DFT's, to 45% of their starting temperature, and then to 300 K in a few ps. VASP, in r²SCAN+rVV10 without spin, then relaxed each glass's atoms and volume at 0 K. Springs kept the hot anions from pairing. So fast a quench leaves more disorder than a real glass has, and the composition may really crystallise or unmix.", "cell": "Number 6 of 6. One cell's values scatter about the glass's.", "atoms_in_the_cell": {"Hf": 20, "O": 66, "Si": 4, "Zr": 9}, "structure": {"method": "A learned potential's quench, last relaxed in r²SCAN+rVV10 by our DFT code.", "cubic_cell_side_angstrom": 10.628, "positions_angstrom": {"Hf": [[3.56, 3.4, 3.37], [1.01, 4.79, 0.86], [6.64, 9.22, 7.62], [0.5, 1.94, 3.76], [3.27, 2.4, 9.61], [3.36, 7.26, 6.65], [8.21, 4.7, 9.96], [6.76, 7.63, 10.45], [0.39, 1.66, 0.37], [5.43, 2.18, 7.01], [8.34, 1.02, 9.35], [2.89, 4.25, 6.31], [9.11, 7.19, 2.22], [2.69, 10.56, 1.82], [0.61, 5.23, 4.1], [0.07, 5.65, 8.07], [0.25, 2.1, 7.41], [6.38, 2.29, 1.09], [9.99, 9.15, 8.23], [8.33, 0.63, 5.83]], "O": [[9.01, 1.0, 0.74], [1.94, 1.21, 8.11], [4.67, 2.88, 0.26], [10.03, 2.28, 9.3], [2.43, 6.23, 0.39], [7.15, 4.17, 4.2], [8.33, 6.5, 0.43], [7.17, 7.5, 8.42], [10.32, 5.18, 10.0], [8.59, 8.46, 3.87], [2.88, 8.95, 7.94], [1.65, 3.39, 10.21], [2.3, 1.08, 0.25], [0.54, 7.88, 9.55], [4.06, 10.2, 3.45], [9.59, 0.46, 7.6], [4.57, 0.93, 8.89], [2.96, 8.81, 5.32], [4.45, 5.57, 6.35], [4.46, 6.85, 8.5], [0.1, 10.3, 9.93], [7.23, 4.12, 1.55], [6.55, 3.9, 7.04], [7.62, 8.77, 1.41], [6.67, 9.92, 4.9], [2.17, 6.02, 5.4], [1.84, 3.58, 4.61], [10.24, 8.67, 1.37], [6.61, 0.64, 10.48], [2.55, 1.7, 3.02], [8.4, 9.18, 6.5], [4.82, 7.6, 3.76], [10.27, 5.52, 2.17], [9.76, 7.31, 7.54], [9.97, 3.6, 4.25], [7.5, 2.83, 9.95], [0.51, 9.19, 6.43], [2.37, 4.98, 2.57], [5.48, 8.04, 6.42], [5.5, 9.19, 9.4], [7.23, 6.44, 2.98], [1.07, 1.2, 5.65], [0.11, 7.23, 3.83], [0.41, 3.02, 1.85], [4.29, 0.63, 6.09], [8.21, 9.55, 9.2], [6.45, 5.53, 9.62], [9.38, 0.68, 4.09], [1.02, 3.96, 7.28], [7.46, 6.38, 5.83], [2.17, 9.07, 0.39], [0.56, 0.37, 2.16], [6.72, 1.83, 5.39], [6.94, 0.73, 7.66], [3.87, 3.31, 7.87], [2.68, 8.25, 2.68], [10.07, 5.65, 5.77], [7.03, 0.78, 2.55], [4.26, 3.12, 5.24], [9.08, 2.48, 6.41], [5.0, 5.02, 2.75], [4.44, 10.49, 0.84], [4.87, 7.31, 0.6], [5.16, 2.35, 2.78], [8.75, 4.85, 8.0], [2.05, 6.36, 8.02]], "Si": [[3.64, 8.71, 3.89], [5.19, 10.62, 10.07], [0.58, 8.97, 0.12], [6.67, 4.9, 2.88]], "Zr": [[8.38, 4.28, 5.76], [6.73, 7.82, 4.63], [9.89, 7.84, 5.53], [2.46, 10.52, 6.65], [6.13, 5.89, 7.58], [2.98, 7.59, 9.56], [3.74, 6.54, 2.01], [8.72, 10.34, 2.25], [5.59, 0.84, 4.09]]}}, "density": {"method": "The volume that VASP's r²SCAN+rVV10 gave after the learned potential's quench.", "known_error": "It was 4% from the measured density (root mean square) in 45 oxide glasses and dense films.", "g_per_cm3": 7.69}, "thermal_conductivity": {"method": "Calculated by the harmonic theory of Allen and Feldman, in r²SCAN+rVV10 without spin, by our plane-wave PAW DFT code. That relaxed the cell's atoms again at its volume, to 0.003 eV/Å, and found its force constants by perturbation theory, at 500 eV and Γ. They were interpolated to 4×4×4 wavevectors, with the long-ranged forces of the Born charges. A mode's diffusivity sums its couplings to the others by the heat flux, and we gave that sum's delta function a Gaussian's standard deviation of 1.2 meV, which is four spacings of the lower half of the modes. The modes have Bose–Einstein statistics, and the structure is frozen at every temperature. Anharmonicity, the long free paths of sound waves, any electrons' heat and a film's interfaces are left out.", "known_error": "It usually reads low, and it failed its check on films. For about 55 bulk oxide glasses at room temperature, it gave a median 0.8 of the measured value, and 0.65 to 1.1 for eight in ten. About a quarter of those were measured as diffusivities, which we multiplied by our own heat capacities. For 19 oxide and nitride films the median was 0.8 too, but that range was 0.5 to 1.6, and it predicted the changes between one laboratory's films no better than assuming none. In–Zn and In–Ga–Zn oxides read 0.45 to 0.75, and no oxide of Hf or Zr could be checked. Other temperatures are nearly unchecked, and the cold values can be much lower still, as Si₃N₄'s was at 100 K.", "at_300_k_w_per_m_k": 0.846, "along_x_y_and_z_at_300_k_w_per_m_k": [0.839, 0.84, 0.859], "by_temperature_w_per_m_k": {"100 K": 0.413, "150 K": 0.578, "200 K": 0.699, "250 K": 0.785, "300 K": 0.846, "400 K": 0.922, "500 K": 0.964, "600 K": 0.989}}, "dielectric_response": {"method": "Perturbation theory in r²SCAN+rVV10 by our DFT code, on a shifted 2×2×2 mesh, with the ions' part from the harmonic modes at Γ. One soft mode can dominate that part in a cell.", "known_error": "These weren't themselves checked against measurements. In 356 oxide cells both constants were a median 2% above those of a method in VASP, whose static constant erred by about 25% against measured oxides. That one was 1.6 to 1.8 times too high for five of nine films with much La or Zr, and only 0.4 to 0.6 of the four highest measured constants, those of Nb₂O₅, SrTa₂O₆, LaLuO₃ and a bismuth borate.", "electronic_dielectric_constant": 4.31, "static_dielectric_constant": 20.2, "mean_born_charges_e": {"Hf": 5.01, "O": -2.44, "Si": 3.49, "Zr": 5.19}}, "run_times": ["r²SCAN+rVV10 relaxation, perturbation theory with a field and Allen–Feldman sums in our DFT code (99 atoms): 694 s on 16 vCPUs (AMD EPYC)."]}